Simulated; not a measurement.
{"formula": "Al4SnSe7", "space_group": "Pmn2_1", "property": "electric field gradients and quadrupole couplings", "method": {"name": "r²SCAN+rVV10", "program": "dft", "known_error": "In our tests on 74 crystals, 83 quadrupole couplings of various elements lay typically 10% from the measured ones, and within 25% four times in five, though small ones can be far off."}, "notes": ["The gradients are for atoms at rest. Vzz is the tensor's principal value of largest size. A coupling is the size of eQVzz/h, for the isotope's tabulated quadrupole moment Q (Stone, IAEA, INDC(NDS)-0833, 2021). A site's number counts its element's sites in the structure's order.", "Spin–orbit coupling is left out, which can move the gradients at and beside Sn. In our tests it moved some heavy elements' by next to nothing, and Bi's in Bi₂Se₃ by over half.", "The remaining notes are on the crystal's structure and ground state.", "The crystal lies 19 meV per atom above another structure of this formula, one built by analogy with a form of Ga₄SnSe₇, in space group Pc.", "The gap in r²SCAN+rVV10 is typically 20 to 30% too narrow, by our tests."], "values": {"sites": {"Al1": {"Vzz_1e21_V_per_m2": -1.68, "asymmetry": 0.07, "Vzz_axis": "towards a neighbouring Se", "isotope": "27Al", "quadrupole_coupling_size_MHz": 5.97, "highest_NQR_line_MHz": 1.79}, "Al2": {"Vzz_1e21_V_per_m2": -1.98, "asymmetry": 0.4, "Vzz_axis": "towards a neighbouring Se", "isotope": "27Al", "quadrupole_coupling_size_MHz": 7.01, "highest_NQR_line_MHz": 2.04}, "Sn": {"Vzz_1e21_V_per_m2": -13.4, "asymmetry": 0.63}, "Se1": {"Vzz_1e21_V_per_m2": -15.7, "asymmetry": 0.17}, "Se2": {"Vzz_1e21_V_per_m2": -12.2, "asymmetry": 0.14}, "Se3": {"Vzz_1e21_V_per_m2": -20.6, "asymmetry": 0.46}, "Se4": {"Vzz_1e21_V_per_m2": -14.2, "asymmetry": 0.05}}}, "structure": {"cell": {"a": 15.427, "b": 6.623, "c": 6.251}, "sites": [["Al", "4b", 0.1236, 0.1591, 0], ["Al", "4b", 0.2464, 0.6798, 0.0075], ["Sn", "2a", 0, 0.4758, 0.5405], ["Se", "2a", 0, 0.3591, 0.1001], ["Se", "4b", 0.1187, 0.1688, 0.6123], ["Se", "4b", 0.1191, 0.8287, 0.1267], ["Se", "4b", 0.2452, 0.6709, 0.6176]], "relaxed_in": "r²SCAN+rVV10", "starting_structure": "a calculated one from the Alexandria database"}, "ground_state": {"method": "r²SCAN+rVV10", "program": "dft", "energy_above_hull_meV_per_atom": 19, "magnetic_order": "none"}, "notes_on_the_results": {"notes": ["By Löwdin's projections, Al1's p orbital along the axis of Vzz holds 0.58 electrons, and the two across it 0.54 each on average; Al2's p orbital along the axis of Vzz holds 0.59 electrons, and the two across it 0.54 each on average. These counts move charge from anions to cations, so they compare only between sites with like neighbours, and to about 0.03 electron. In our tests an imbalance of under 0.2 electron followed the gradient poorly."]}, "run_times": {"this_property": ["r²SCAN+rVV10 single point with electric field gradients (24 atoms, 60 k-points): 27 s on 16 vCPUs (AMD EPYC).", "r²SCAN+rVV10 single point (24 atoms, 60 k-points): 40 s on 16 vCPUs (AMD EPYC).", "Together these used 18 vCPU-minutes."]}}